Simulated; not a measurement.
{"formula": "Ca2Pd4AgAs3", "space_group": "P-4m2", "property": "electric field gradients and quadrupole couplings", "method": {"name": "r²SCAN", "program": "dft", "known_error": "In our tests on 74 crystals, 83 quadrupole couplings of various elements lay typically 10% from the measured ones, and within 25% four times in five, though small ones can be far off."}, "notes": ["The gradients are for atoms at rest. Vzz is the tensor's principal value of largest size. A coupling is the size of eQVzz/h, for the isotope's tabulated quadrupole moment Q (Stone, IAEA, INDC(NDS)-0833, 2021). A site's number counts its element's sites in the structure's order."], "caution": "Some of these results are doubtful; see the notes after them.", "values": {"sites": {"Ca": {"Vzz_1e21_V_per_m2": 0.7, "asymmetry": 0.43, "isotope": "43Ca", "quadrupole_coupling_size_MHz": 0.686, "highest_NQR_line_MHz": 0.144}, "Pd1": {"Vzz_1e21_V_per_m2": null}, "Pd2": {"Vzz_1e21_V_per_m2": null}, "Pd3": {"Vzz_1e21_V_per_m2": null}, "Ag": {"Vzz_1e21_V_per_m2": 3.81, "asymmetry": 0.0}, "As1": {"Vzz_1e21_V_per_m2": -0.32, "asymmetry": 0.0, "Vzz_axis": "along c", "isotope": "75As", "quadrupole_coupling_size_MHz": 2.39, "highest_NQR_line_MHz": 1.19}, "As2": {"Vzz_1e21_V_per_m2": -1.92, "asymmetry": 0.94, "Vzz_axis": "along c (towards a neighbouring Pd)", "isotope": "75As", "quadrupole_coupling_size_MHz": 14.4, "highest_NQR_line_MHz": 8.19}}}, "structure": {"cell": {"a": 4.251, "c": 10.609}, "sites": [["Ca", "2g", 0, 0.5, 0.2463], ["Pd", "1a", 0, 0, 0], ["Pd", "1b", 0.5, 0.5, 0], ["Pd", "2g", 0, 0.5, 0.6453], ["Ag", "1c", 0.5, 0.5, 0.5], ["As", "1d", 0, 0, 0.5], ["As", "2g", 0, 0.5, 0.8692]], "relaxed_in": "r²SCAN", "starting_structure": "a calculated one from the Alexandria database"}, "ground_state": {"method": "r²SCAN", "program": "dft", "energy_above_hull_meV_per_atom": 81, "magnetic_order": "none"}, "notes_on_the_results": {"notes": ["In 10²¹ V/m², Vzz comes out as +2.36 (asymmetry 0.00) at Pd1, +3.56 (asymmetry 0.00) at Pd2 and +6.42 (asymmetry 0.20) at Pd3. That isn't given as a value, since it's what is left of large parts that cancel, on which our codes have disagreed.", "At As1, a coarser mesh of k-points changes the gradient by 13%.", "By Löwdin's projections, As1's p orbital along the axis of Vzz holds 1.28 electrons, and the two across it 1.30 each on average; As2's p orbital along the axis of Vzz holds 1.24 electrons, and the two across it 1.27 each on average. These counts move charge from anions to cations, so they compare only between sites with like neighbours, and to about 0.03 electron. In our tests an imbalance of under 0.2 electron followed the gradient poorly.", "At Ca and Ag, a coarser mesh of k-points may change the gradient by up to a quarter, or by 0.04 × 10²¹ V/m² where it is small.", "Where the asymmetry is near 1, Vzz's sign and axis say little."]}, "run_times": {"this_property": ["r²SCAN single point with electric field gradients (10 atoms, 2,000 k-points): 43 s on 16 vCPUs (Intel Xeon).", "r²SCAN single point with electric field gradients (10 atoms, 968 k-points): 97 s on 4 vCPUs (Intel Xeon).", "r²SCAN single point (10 atoms, 432 k-points): 67 s on 4 vCPUs (Intel Xeon).", "Together these used 22 vCPU-minutes."]}}